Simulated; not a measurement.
{"formula": "Ca2Sc2Sn2O", "space_group": "I4/mmm", "property": "optical response and colour of a metal", "method": {"name": "r²SCAN", "program": "dft", "known_error": "In our tests on 21 metals, its reflectance near 633 nm missed the measured one by 4 percentage points in the median, but by 19 to 28 in copper, TiN and AuAl₂, and in an earlier test by 38 in VN."}, "notes": ["The spectrum is that of independent particles, without local fields or spin–orbit coupling. The free electrons' damping isn't calculated, but taken as 0.1 eV. The transitions between bands are smeared by 0.1 eV, and their lifetimes, which would smooth peaks and dips, are left out.", "A reflectance is a flat surface's at normal incidence, and the colour is that of its mirror reflection in daylight. They and ε are means over polarisations. The film is free-standing and has that mean ε, and the sunlight is AM1.5G. The sphere is far smaller than the wavelength, and a value for a range is a mean over photon energy. The dip is the lowest clear local minimum from 390 to 750 nm, and its place is only rough.", "The lowest plasmon is taken as the first energy at which ε₁ rises through zero with an ε₂ under 2, or under 5 if that zero is sharp. The strongest peak of energy loss can lie far higher. Over 8 eV ε₁ often grazes zero, so the plasmon can be many eV wide, and another zero could have counted. Its energy hasn't been tested against measurement."], "caution": "The crystal's structure or ground state is in some doubt; see the notes after the results.", "values": {"unscreened_plasma_energy_of_free_electrons_eV": 1.53, "least_unscreened_plasma_energy_over_polarisations_eV": 1.22, "polarisation_of_plasmon_and_onset": "across c", "lowest_plasmon_eV": 13.08, "interband_onset_eV": null, "reflectance_percent": {"450 nm": 40, "550 nm": 37, "633 nm": 41, "650 nm": 40}, "permittivity_at_633_nm": {"ε1": 8.4, "ε2": 13}, "dip_in_reflectance": {"wavelength_nm": 550, "reflectance_percent": 37}, "interband_ε2": {"0.5 eV": 13, "0.75 eV": 16, "1 eV": 13, "1.25 eV": 12, "1.5 eV": 13, "2 eV": 13, "3 eV": 12, "5 eV": 6.1}, "colour_CIELAB": {"L*": 70, "a*": 0, "b*": -2, "C*": 2}, "sunlight_absorbed_by_an_opaque_piece_percent": 58, "daylight_through_a_10_nm_film_percent": 34, "width_of_hyperbolic_range_eV": 0.0, "absorption_of_a_small_sphere_in_water_um2_per_um3": {"400 to 700 nm": 15, "700 to 1350 nm": 5.6}, "mean_interband_ε2_from_800_to_2500_nm": 14}, "structure": {"cell": {"a": 4.455, "c": 16.284}, "sites": [["Ca", "4e", 0, 0, 0.1678], ["Sc", "4c", 0, 0.5, 0], ["Sn", "4e", 0, 0, 0.3717], ["O", "2a", 0, 0, 0]], "relaxed_in": "r²SCAN", "starting_structure": "a calculated one from the Alexandria database"}, "ground_state": {"method": "r²SCAN", "program": "dft", "energy_above_hull_meV_per_atom": 0, "magnetic_order": "none"}, "notes_on_the_results": {"notes": ["The free electrons' plasma energy is 1.53 eV (1.7 across c and 1.2 along c). The plasmon is given for light polarised across c, where the crystal conducts best. That polarisation's ε₁ first rises through zero at 0.25 eV, but with an ε₂ of 40 that is too damped to count as a plasmon. The lowest zero that is sharp, or has little loss, is the plasmon at 13.08 eV.", "Up to 8 eV, the mean ε₂ of the transitions between bands has local peaks of 16 at 2.5 eV and 7.1 at 5.6 eV. For light polarised across c, the ε₂ of the transitions between bands is already over 1 at 0.3 eV, the lowest energy that is looked at, so no onset is given. A clear window, in which it stays under 1 just above the plasmon, is looked for only where the plasmon lies under 5 eV.", "Between 0.5 and 5 eV, a small sphere of it in water absorbs with its most prominent peak at 2.16 eV, where its cross-section for each volume is 12 μm² per μm³ and ε is 5.2 + 11i for the polarisation that absorbs most. By 5 eV that cross-section has risen further, to 51. The sphere's plasmon needs ε₁ near −3.5 and a small ε₂.", "From 4.71 eV to 5.59 eV, ε₁ is negative for one polarisation and positive for another, and that is the widest of several such stretches. But to count as hyperbolic it has to be larger in size than ε₂ in both, and no such range is 0.05 eV wide. Within that stretch it comes nearest at 5.20 eV, where ε is 1.9 + 7.1i across c and −1.4 + 6.0i along c.", "The remaining notes are on the crystal's structure and ground state.", "The ground state's bands, in r²SCAN, touch or overlap only slightly, and that functional can close a real gap."]}, "run_times": {"this_property": ["r²SCAN single point with independent-particle optics (7 atoms, 400 k-points, 66 empty bands): 10 min on 4 vCPUs (AMD EPYC)."]}}